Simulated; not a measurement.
{"formula": "Sr2Rh5Ga4", "space_group": "Fmmm", "property": "Bader charges", "method": {"name": "r²SCAN, with Bader's analysis of the density", "program": "our DFT code", "known_error": "In our tests on over 100 crystals, our DFT code's and VASP's mean charges of an element differed by 0.01 e in the median, and by about 0.3 e at most, in perchlorates, where our DFT code's match a calculation with all the electrons."}, "notes": ["Sites are numbered by element in the order of the structure's list, and are given only where an element's atoms differ by 0.05 e or more.", "A Bader charge is not an oxidation state: in a salt it's usually smaller, and in an alloy it also counts how the atoms share the space.", "Our own script averages the atoms' charges, and gives any maximum of the density on a bond between two like atoms of a non-metal or metalloid to those atoms.", "Electrons between the atoms, as in an electride, count as an atom's unless the density has a maximum there."], "structure": {"cell": {"a": 5.868, "b": 10.019, "c": 14.186}, "sites": [["Sr", "8i", 0, 0, 0.3699], ["Rh", "4a", 0, 0, 0], ["Rh", "8e", 0.25, 0.25, 0], ["Rh", "8f", 0.25, 0.25, 0.25], ["Ga", "16m", 0, 0.1598, 0.1298]], "relaxed_in": "r²SCAN", "starting_structure": "a calculated one from the Alexandria database"}, "values": {"mean_charges_e": {"Sr": 1.42, "Rh": -0.8, "Ga": 0.29}, "charges_of_unlike_sites_e": {"Rh1": -0.82, "Rh2": -0.67, "Rh3": -0.91}, "mean_basin_volumes_Å3": {"Sr": 18.7, "Rh": 21.8, "Ga": 15.5}}, "ground_state": {"method": "r²SCAN", "program": "our DFT code", "energy_above_hull_meV_per_atom": 38, "magnetic_order": "none"}, "run_times": {"this_property": ["Our DFT code, r²SCAN single point with Bader charges (11 atoms, 448 k-points): 55 s on 4 vCPUs (AMD EPYC)."]}}